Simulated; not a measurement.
{"series": "Core levels of the products of the adsorption of iPrOH on the close-packed faces of bare metals", "what_changes": "the metal", "about": "These values are gathered from the members' own records, and the series may have further members that aren't given here. A pair of members is compared in the methods that have both. The methods disagree on it if two put it in opposite orders, each by more than any stated margin, and it's otherwise too close to tell if one is within that margin. Signs are counted likewise. A percentage is null where the mean size is within the margin. Agreement between methods doesn't show that they're right.", "quantities": [{"quantity": "O 1s binding energy from the Fermi level, in eV", "methods_and_checks": ["Plane-wave PAW DFT in VASP 6.6.1, as the difference of total energies with and without a core hole, corrected on a surface for the hole's periodic images. Each functional takes the same structure, which r²SCAN+rVV10 in our DFT code relaxed, mostly from a learned potential's proposal. Each element's binding energies are tied to one measured line, so the functionals' agreement on their size shows little, and it's their changes between members that test them. The runs have a frozen core, and on our test molecules r²SCAN's 2p shifts of Al, Si, P and S were on average 6 to 7% larger than all-electron PySCF's, by up to 0.6 eV, and some metals' were off by as large a share or more. A small shift whose initial- and final-state parts nearly cancel can be off by a larger one. A member with unlike atoms of an element gives the sort that its note names. Unless the quantity names an element, that atom can be of another element from one member to the next, as the one that binds comes first. Outside metals each face has its own zero, its vacuum level, so a change of binding energy between faces includes that of their potentials, and spectra wouldn't show it as it stands. Members can differ in their site and coverage, and their own records have the known errors."], "members": [{"member": "bare Ti(0001)", "note": "1s of O in C3H7O, bonded to C, and to 3 Ti of the surface; its sort is unchecked against measurements", "r²SCAN": 532.22, "RPBE": 532.18, "PBEsol": 532.35}, {"member": "bare Ta(110)", "note": "1s of O in C3H7O, bonded to C, and to 3 Ta of the surface", "r²SCAN": 532.16, "RPBE": 532.18, "PBEsol": 532.34}], "agreement": {"margin": 0.1, "all methods": {"on_each_member's_sign": {"agree": 2, "disagree": 0}, "on_each_pair's_order": {"agree": 0, "disagree": 0, "too_close_to_tell": 1}}, "RPBE against r²SCAN": {"on_each_member's_sign": {"agree": 2, "disagree": 0}, "on_each_pair's_order": {"agree": 0, "disagree": 0, "too_close_to_tell": 1}, "mean_difference": -0.01, "mean_absolute_difference_as_percent_of_the_mean_size": 0.0, "mean_absolute_difference_in_changes_between_members_as_percent_of_their_mean_size": null}, "PBEsol against r²SCAN": {"on_each_member's_sign": {"agree": 2, "disagree": 0}, "on_each_pair's_order": {"agree": 0, "disagree": 0, "too_close_to_tell": 1}, "mean_difference": 0.155, "mean_absolute_difference_as_percent_of_the_mean_size": 0.0, "mean_absolute_difference_in_changes_between_members_as_percent_of_their_mean_size": null}}}, {"quantity": "shift from free iPrOH's O bonded to H and C, in eV", "methods_and_checks": ["Plane-wave PAW DFT in VASP 6.6.1, as the difference of total energies with and without a core hole, corrected on a surface for the hole's periodic images. Each functional takes the same structure, which r²SCAN+rVV10 in our DFT code relaxed, mostly from a learned potential's proposal. Each element's binding energies are tied to one measured line, so the functionals' agreement on their size shows little, and it's their changes between members that test them. The runs have a frozen core, and on our test molecules r²SCAN's 2p shifts of Al, Si, P and S were on average 6 to 7% larger than all-electron PySCF's, by up to 0.6 eV, and some metals' were off by as large a share or more. A small shift whose initial- and final-state parts nearly cancel can be off by a larger one. A member with unlike atoms of an element gives the sort that its note names. Unless the quantity names an element, that atom can be of another element from one member to the next, as the one that binds comes first. Outside metals each face has its own zero, its vacuum level, so a change of binding energy between faces includes that of their potentials, and spectra wouldn't show it as it stands. Members can differ in their site and coverage, and their own records have the known errors."], "members": [{"member": "bare Ti(0001)", "note": "1s of O in C3H7O, bonded to C, and to 3 Ti of the surface; counted from free iPrOH's O bonded to H and C; its sort is unchecked against measurements", "r²SCAN": -1.71, "RPBE": -1.97, "PBEsol": -1.72}, {"member": "bare Ta(110)", "note": "1s of O in C3H7O, bonded to C, and to 3 Ta of the surface; counted from free iPrOH's O bonded to H and C", "r²SCAN": -1.45, "RPBE": -1.62, "PBEsol": -1.34}], "agreement": {"margin": 0.1, "all methods": {"on_each_member's_sign": {"agree": 2, "disagree": 0}, "on_each_pair's_order": {"agree": 1, "disagree": 0}}, "RPBE against r²SCAN": {"on_each_member's_sign": {"agree": 2, "disagree": 0}, "on_each_pair's_order": {"agree": 1, "disagree": 0}, "mean_difference": -0.215, "mean_absolute_difference_as_percent_of_the_mean_size": 13.6, "mean_absolute_difference_in_changes_between_members_as_percent_of_their_mean_size": 34.6}, "PBEsol against r²SCAN": {"on_each_member's_sign": {"agree": 2, "disagree": 0}, "on_each_pair's_order": {"agree": 1, "disagree": 0}, "mean_difference": 0.05, "mean_absolute_difference_as_percent_of_the_mean_size": 3.8, "mean_absolute_difference_in_changes_between_members_as_percent_of_their_mean_size": 46.2}}}, {"quantity": "C 1s binding energy from the Fermi level, in eV", "methods_and_checks": ["Plane-wave PAW DFT in VASP 6.6.1, as the difference of total energies with and without a core hole, corrected on a surface for the hole's periodic images. Each functional takes the same structure, which r²SCAN+rVV10 in our DFT code relaxed, mostly from a learned potential's proposal. Each element's binding energies are tied to one measured line, so the functionals' agreement on their size shows little, and it's their changes between members that test them. The runs have a frozen core, and on our test molecules r²SCAN's 2p shifts of Al, Si, P and S were on average 6 to 7% larger than all-electron PySCF's, by up to 0.6 eV, and some metals' were off by as large a share or more. A small shift whose initial- and final-state parts nearly cancel can be off by a larger one. A member with unlike atoms of an element gives the sort that its note names. Unless the quantity names an element, that atom can be of another element from one member to the next, as the one that binds comes first. Outside metals each face has its own zero, its vacuum level, so a change of binding energy between faces includes that of their potentials, and spectra wouldn't show it as it stands. Members can differ in their site and coverage, and their own records have the known errors."], "members": [{"member": "bare Ti(0001)", "note": "1s of C in C3H7O, bonded to H, O and 2 C; its sort is unchecked against measurements", "r²SCAN": 286.78, "RPBE": 286.71, "PBEsol": 286.73}, {"member": "bare Ta(110)", "note": "1s of C in C3H7O, bonded to H, O and 2 C", "r²SCAN": 286.42, "RPBE": 286.37, "PBEsol": 286.39}], "agreement": {"margin": 0.1, "all methods": {"on_each_member's_sign": {"agree": 2, "disagree": 0}, "on_each_pair's_order": {"agree": 1, "disagree": 0}}, "RPBE against r²SCAN": {"on_each_member's_sign": {"agree": 2, "disagree": 0}, "on_each_pair's_order": {"agree": 1, "disagree": 0}, "mean_difference": -0.06, "mean_absolute_difference_as_percent_of_the_mean_size": 0.0, "mean_absolute_difference_in_changes_between_members_as_percent_of_their_mean_size": 5.6}, "PBEsol against r²SCAN": {"on_each_member's_sign": {"agree": 2, "disagree": 0}, "on_each_pair's_order": {"agree": 1, "disagree": 0}, "mean_difference": -0.04, "mean_absolute_difference_as_percent_of_the_mean_size": 0.0, "mean_absolute_difference_in_changes_between_members_as_percent_of_their_mean_size": 5.6}}}, {"quantity": "shift from free iPrOH's C bonded to H, O and 2 C, in eV", "methods_and_checks": ["Plane-wave PAW DFT in VASP 6.6.1, as the difference of total energies with and without a core hole, corrected on a surface for the hole's periodic images. Each functional takes the same structure, which r²SCAN+rVV10 in our DFT code relaxed, mostly from a learned potential's proposal. Each element's binding energies are tied to one measured line, so the functionals' agreement on their size shows little, and it's their changes between members that test them. The runs have a frozen core, and on our test molecules r²SCAN's 2p shifts of Al, Si, P and S were on average 6 to 7% larger than all-electron PySCF's, by up to 0.6 eV, and some metals' were off by as large a share or more. A small shift whose initial- and final-state parts nearly cancel can be off by a larger one. A member with unlike atoms of an element gives the sort that its note names. Unless the quantity names an element, that atom can be of another element from one member to the next, as the one that binds comes first. Outside metals each face has its own zero, its vacuum level, so a change of binding energy between faces includes that of their potentials, and spectra wouldn't show it as it stands. Members can differ in their site and coverage, and their own records have the known errors."], "members": [{"member": "bare Ti(0001)", "note": "1s of C in C3H7O, bonded to H, O and 2 C; counted from free iPrOH's C bonded to H, O and 2 C; its sort is unchecked against measurements", "r²SCAN": -0.91, "RPBE": -1.15, "PBEsol": -1.08}, {"member": "bare Ta(110)", "note": "1s of C in C3H7O, bonded to H, O and 2 C; counted from free iPrOH's C bonded to H, O and 2 C", "r²SCAN": -0.94, "RPBE": -1.14, "PBEsol": -1.04}], "agreement": {"margin": 0.1, "all methods": {"on_each_member's_sign": {"agree": 2, "disagree": 0}, "on_each_pair's_order": {"agree": 0, "disagree": 0, "too_close_to_tell": 1}}, "RPBE against r²SCAN": {"on_each_member's_sign": {"agree": 2, "disagree": 0}, "on_each_pair's_order": {"agree": 0, "disagree": 0, "too_close_to_tell": 1}, "mean_difference": -0.22, "mean_absolute_difference_as_percent_of_the_mean_size": 23.8, "mean_absolute_difference_in_changes_between_members_as_percent_of_their_mean_size": null}, "PBEsol against r²SCAN": {"on_each_member's_sign": {"agree": 2, "disagree": 0}, "on_each_pair's_order": {"agree": 0, "disagree": 0, "too_close_to_tell": 1}, "mean_difference": -0.135, "mean_absolute_difference_as_percent_of_the_mean_size": 14.6, "mean_absolute_difference_in_changes_between_members_as_percent_of_their_mean_size": null}}}, {"quantity": "shift from free iPrOH's C bonded to 3 H and C, in eV", "methods_and_checks": ["Plane-wave PAW DFT in VASP 6.6.1, as the difference of total energies with and without a core hole, corrected on a surface for the hole's periodic images. Each functional takes the same structure, which r²SCAN+rVV10 in our DFT code relaxed, mostly from a learned potential's proposal. Each element's binding energies are tied to one measured line, so the functionals' agreement on their size shows little, and it's their changes between members that test them. The runs have a frozen core, and on our test molecules r²SCAN's 2p shifts of Al, Si, P and S were on average 6 to 7% larger than all-electron PySCF's, by up to 0.6 eV, and some metals' were off by as large a share or more. A small shift whose initial- and final-state parts nearly cancel can be off by a larger one. A member with unlike atoms of an element gives the sort that its note names. Unless the quantity names an element, that atom can be of another element from one member to the next, as the one that binds comes first. Outside metals each face has its own zero, its vacuum level, so a change of binding energy between faces includes that of their potentials, and spectra wouldn't show it as it stands. Members can differ in their site and coverage, and their own records have the known errors."], "members": [{"member": "bare Ti(0001)", "note": "1s of C in C3H7O, bonded to 3 H and C; counted from free iPrOH's C bonded to 3 H and C (the mean of 2 such atoms, at 290.64 eV in r²SCAN, which lie from 290.56 to 290.73); its sort is unchecked against measurements", "r²SCAN": -1.07, "RPBE": -1.26, "PBEsol": -1.19}, {"member": "bare Ta(110)", "note": "1s of C in C3H7O, bonded to 3 H and C; counted from free iPrOH's C bonded to 3 H and C (the mean of 2 such atoms, at 290.64 eV in r²SCAN, which lie from 290.56 to 290.73)", "r²SCAN": -0.91, "RPBE": -1.07, "PBEsol": -0.99}], "agreement": {"margin": 0.1, "all methods": {"on_each_member's_sign": {"agree": 2, "disagree": 0}, "on_each_pair's_order": {"agree": 1, "disagree": 0}}, "RPBE against r²SCAN": {"on_each_member's_sign": {"agree": 2, "disagree": 0}, "on_each_pair's_order": {"agree": 1, "disagree": 0}, "mean_difference": -0.175, "mean_absolute_difference_as_percent_of_the_mean_size": 17.7, "mean_absolute_difference_in_changes_between_members_as_percent_of_their_mean_size": 18.7}, "PBEsol against r²SCAN": {"on_each_member's_sign": {"agree": 2, "disagree": 0}, "on_each_pair's_order": {"agree": 1, "disagree": 0}, "mean_difference": -0.1, "mean_absolute_difference_as_percent_of_the_mean_size": 10.1, "mean_absolute_difference_in_changes_between_members_as_percent_of_their_mean_size": 25.0}}}, {"quantity": "shift from the substrate's own line, of a surface atom that the species has changed, in eV", "methods_and_checks": ["Plane-wave PAW DFT in VASP 6.6.1, as the difference of total energies with and without a core hole, corrected on a surface for the hole's periodic images. Each functional takes the same structure, which r²SCAN+rVV10 in our DFT code relaxed, mostly from a learned potential's proposal. Each element's binding energies are tied to one measured line, so the functionals' agreement on their size shows little, and it's their changes between members that test them. The runs have a frozen core, and on our test molecules r²SCAN's 2p shifts of Al, Si, P and S were on average 6 to 7% larger than all-electron PySCF's, by up to 0.6 eV, and some metals' were off by as large a share or more. A small shift whose initial- and final-state parts nearly cancel can be off by a larger one. A member with unlike atoms of an element gives the sort that its note names. Unless the quantity names an element, that atom can be of another element from one member to the next, as the one that binds comes first. Outside metals each face has its own zero, its vacuum level, so a change of binding energy between faces includes that of their potentials, and spectra wouldn't show it as it stands. Members can differ in their site and coverage, and their own records have the known errors."], "members": [{"member": "bare Ti(0001)", "note": "2p3/2 of surface Ti bonded to 9 Ti, and to O of the species; its sort is unchecked against measurements", "r²SCAN": 0.07, "RPBE": 0.08, "PBEsol": 0.09}, {"member": "bare Ta(110)", "note": "4f7/2 of surface Ta bonded to 10 Ta, and to O of the species", "r²SCAN": 0.48, "RPBE": 0.45, "PBEsol": 0.46}], "agreement": {"margin": 0.1, "all methods": {"on_each_member's_sign": {"agree": 1, "disagree": 0, "too_close_to_tell": 1}, "on_each_pair's_order": {"agree": 1, "disagree": 0}}, "RPBE against r²SCAN": {"on_each_member's_sign": {"agree": 1, "disagree": 0, "too_close_to_tell": 1}, "on_each_pair's_order": {"agree": 1, "disagree": 0}, "mean_difference": -0.01, "mean_absolute_difference_as_percent_of_the_mean_size": 7.3, "mean_absolute_difference_in_changes_between_members_as_percent_of_their_mean_size": 9.8}, "PBEsol against r²SCAN": {"on_each_member's_sign": {"agree": 1, "disagree": 0, "too_close_to_tell": 1}, "on_each_pair's_order": {"agree": 1, "disagree": 0}, "mean_difference": 0.0, "mean_absolute_difference_as_percent_of_the_mean_size": 7.3, "mean_absolute_difference_in_changes_between_members_as_percent_of_their_mean_size": 9.8}}}]}